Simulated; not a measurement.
{"formula": "Tl2S", "space_group": "R3", "property": "relaxed structure and ground state", "method": {"name": "rev-vdW-DF2", "program": "VASP 6.6.1", "in_general": "The crystal is relaxed with density functional theory in VASP, a plane-wave PAW code, using rev-vdW-DF2, a nonlocal van der Waals functional, with spin. DFT starts from a learned potential's guess (PET-MAD or PET-OMat) where that lies near the starting structure, and from the starting structure too where the guess goes far. A few collinear magnetic orders are tried wherever a moment survives, and the relaxation keeps the starting symmetry unless such an order lowers it. All this is at 0 K, for perfectly ordered crystals, without zero-point energy, spin–orbit coupling or a Hubbard U. VASP gives the energies, forces and stresses, and our own optimiser moves the atoms and the cell, with the stress corrected for the finite cutoff.", "caveats": ["Spin–orbit coupling, which is left out, may narrow or close this gap. In our tests on 202 insulators with thallium, pooled over methods from PBE and r²SCAN to hybrids and G₀W₀, it took 0.15 eV off the gap in the median, and up to 1.0."]}, "structure": {"cell": {"a": 12.386, "c": 18.264}, "sites": [["Tl", "9b", 0.0788, 0.8755, 0], ["Tl", "9b", 0.0935, 0.5608, 0.9808], ["Tl", "9b", 0.0947, 0.5669, 0.3128], ["Tl", "9b", 0.1991, 0.4255, 0.8472], ["Tl", "9b", 0.205, 0.0801, 0.8282], ["Tl", "9b", 0.2053, 0.0834, 0.4942], ["S", "3a", 0, 0, 0.111], ["S", "3a", 0, 0, 0.3849], ["S", "3a", 0, 0, 0.7192], ["S", "9b", 0.0016, 0.6604, 0.1012], ["S", "9b", 0.0068, 0.3406, 0.726]], "relaxed_in": "rev-vdW-DF2", "starting_structure": "a measured one from the Crystallography Open Database", "before_relaxation": {"space_group": "R3", "cell": {"a": 12.15, "c": 18.19}, "sites": [["Tl", "9b", 0.0773, 0.8743, 0], ["Tl", "9b", 0.0935, 0.562, 0.9812], ["Tl", "9b", 0.0948, 0.5679, 0.3122], ["Tl", "9b", 0.1986, 0.426, 0.8494], ["Tl", "9b", 0.2045, 0.0791, 0.8298], ["Tl", "9b", 0.2066, 0.0821, 0.496], ["S", "3a", 0, 0, 0.1146], ["S", "3a", 0, 0, 0.3859], ["S", "3a", 0, 0, 0.7187], ["S", "9b", 0.0025, 0.663, 0.105], ["S", "9b", 0.0099, 0.3425, 0.7248]]}}, "values": {"volume_Å3_per_atom": 29.96, "density_g_per_cm3": 8.14, "formation_energy_eV_per_atom": -0.362, "band_gap_eV": 0.88, "least_direct_gap_eV": 1.05, "magnetic_order": "none"}, "measured": ["Measured at an unlisted temperature: a = 12.150 Å and c = 18.190 Å (Giester et al., Journal of Solid State Chemistry, 2002; COD 9012277). The relaxed volume is 4.3% larger. In the measured cell, the relaxed fractional coordinates put every atom within 0.06 Å of its measured place."], "notes_on_the_results": {"notes": ["Relaxed Tl₂S: space group R3, 27 atoms in the primitive cell, 29.96 Å³ per atom, 8.14 g/cm³", "Neighbours: Tl1 has 3 S (1 at 2.87, 1 at 2.98 and 1 at 2.99 Å) and 6 Tl at 3.61 to 3.84 Å. Tl2 and Tl4 have 3 S at 2.89 to 3.03 Å and 4 Tl at 3.55 to 3.70 Å. Tl3 has 3 S (1 at 2.90, 1 at 2.91 and 1 at 3.06 Å) and 5 Tl at 3.61 to 3.69 Å. Tl5 has 3 S (1 at 2.87 and 2 at 2.98 Å) and 2 Tl at 3.62 and 3.69 Å [TlS₃, with angles of 89 and 92°]. Tl6 has 3 S (1 at 2.88, 1 at 2.95 and 1 at 2.98 Å) and 3 Tl (1 at 3.66 and 2 at 3.69 Å). S1, S2, S3, S4 and S5 have 6 Tl at 2.87 to 3.06 Å [STl₆ octahedron, angles 73 to 109°].", "The strongest bonds, judged by their lengths, form layers, and the shortest contact between those is Tl–Tl at 3.55 Å.", "DFT ends in this structure both from the starting structure and from a learned potential's guess.", "Formation energy: −0.362 eV per atom, from hcp Tl (space group P6_3/mmc) and orthorhombic S₈ (space group Fddd).", "Magnetism: no moments survive from a start with parallel spins.", "Band gap (rev-vdW-DF2): 0.88 eV, indirect, from Γ to the zone-boundary point k = (0, 0.5, 1). The least direct gap is 1.05 eV, at a point near k = (0.08, 0.16, 0.46). Spin–orbit coupling, which is left out, may narrow or close this gap. In our tests on 202 insulators with thallium, pooled over methods from PBE and r²SCAN to hybrids and G₀W₀, it took 0.15 eV off the gap in the median, and up to 1.0. Here k is in the reciprocal axes of the conventional cell."]}, "run_times": {"this_calculation": ["The learned potential PET-MAD, first guess at the structure, which DFT may not use (27 atoms): 13 s on 4 vCPUs (AMD EPYC).", "VASP, rev-vdW-DF2 single point, 2 runs (27 atoms, 9 k-points, spin-polarised, light settings): 2.3 to 3.6 min each on 32 vCPUs (Intel Xeon).", "The learned potential PET-OMat, finite-difference Hessian to precondition DFT's relaxation, 5 runs (27 atoms): 11 to 20 s each on 4 vCPUs (AMD EPYC), summing to 80 s.", "VASP, rev-vdW-DF2 relaxation, 5 runs (27 atoms): from 5.4 min (9 k-points, 4 steps) to 31 min (3×3×3 k-mesh, 10 steps) on 32 vCPUs, summing to 64 min.", "VASP, rev-vdW-DF2 single point with band energies (27 atoms, 32 k-points, bands at 161 k-points): 33 min on 32 vCPUs (AMD EPYC).", "Together these used 55 vCPU-hours."]}}